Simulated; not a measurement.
{"formula": "PtTe5", "space_group": "P2/m", "property": "relaxed structure and formation energy", "method": {"name": "r²SCAN+rVV10", "program": "our DFT code", "known_error": "On compounds with a large volume per atom in our tests, it missed measured formation enthalpies by 0.06 eV per atom and volumes by 1.7% on average. Its competing phases and elements may have used one too. Put on one zero, their energies agreed within 0.13 meV per atom in nine of ten, but about one magnetic run in fifty ended in another state."}, "notes": ["A learned potential took the relaxation's first steps, and DFT finished it. No distortion of lower symmetry was looked for, except any that an order of spins or orbitals brings, so the crystal may be unstable against one.", "The values with spin–orbit coupling rest on a further run, with no atom moved. All the others leave it out. In our tests on six compounds, our DFT code and VASP differed by 0.01 eV per atom on average in the coupling's effect on the formation energy.", "The hull is built from a list of measured and predicted phases of these elements, in the same method. Most of those were relaxed by a learned potential and then loosely by DFT, which in a few left the potential's cell as it was.", "In our tests the cohesive energies of 22 transition metals missed by 0.4 eV per atom on average, and a compound carries its elements' errors in proportion.", "The states at the Fermi level are averaged over about 0.1 eV.", "A label such as Te1 counts that element's sites, in the structure's order.", "The formation energy is relative to fcc Pt and trigonal Te.", "Our list of phases has no other structure of this formula, so none was compared."], "values": {"formation_energy_eV_per_atom": -0.175, "energy_above_hull_meV_per_atom": 39, "cohesive_energy_eV_per_atom": 3.28, "band_gap_eV": 0.0, "states_at_fermi_level_per_eV_per_atom": 0.27, "unenhanced_sommerfeld_coefficient_mJ_per_K2_per_mol_of_atoms": 0.63, "density_g_per_cm3": 7.91, "volume_Å3_per_atom": 29.14, "magnetic_order": "none", "formation_energy_with_spin_orbit_eV_per_atom": -0.16, "band_gap_with_spin_orbit_eV": 0.0, "states_at_fermi_level_with_spin_orbit_per_eV_per_atom": 0.26, "dimensions_of_bonding": 3, "is_polar": false, "nearest_neighbours_Å": {"Pt–Te": 2.71, "Te–Te": 2.85}, "neighbours": {"Pt": "6 Te (2 at 2.71 and 4 at 2.73 Å) [PtTe₆ octahedron, angles 82 to 98°]", "Te1": "6 Te (4 at 3.04 and 2 at 3.49 Å)", "Te2": "1 Pt at 2.71 Å and 4 Te (2 at 3.04 and 2 at 3.42 Å)", "Te3": "2 Pt at 2.73 Å and 5 Te (1 at 2.85 and 4 at 3.42 to 3.58 Å)"}, "lowest_mixture_of_other_formulas": [{"formula": "PtTe2", "space_group": "P-3m1", "share_of_atoms": 0.5, "formation_energy_eV_per_atom": -0.427, "structure_is_from": "the Materials Project"}, {"formula": "Te", "share_of_atoms": 0.5}], "energy_above_that_mixture_meV_per_atom": 39}, "structure": {"cell": {"a": 5.139, "b": 4.115, "c": 8.27, "beta": 91.21}, "sites": [["Pt", "1a", 0, 0, 0], ["Te", "1f", 0, 0.5, 0.5], ["Te", "2m", 0.2623, 0, 0.288], ["Te", "2n", 0.2905, 0.5, 0.8847]], "relaxed_in": "r²SCAN+rVV10", "before_relaxation": {"source": "a calculated one from the Alexandria database", "space_group": "P2/m", "cell": {"a": 5.229, "b": 4.16, "c": 8.306, "beta": 90.19}, "sites": [["Pt", "1a", 0, 0, 0], ["Te", "1f", 0, 0.5, 0.5], ["Te", "2m", 0.2587, 0, 0.2842], ["Te", "2n", 0.292, 0.5, 0.8837]]}}, "notes_on_the_results": {"notes": ["The relaxed crystal is itself among the listed phases, one from Alexandria.", "No lower state came from starting with parallel or opposed spins.", "Its electrons could fill whole bands, but these overlap the next by at least 0.73 eV."]}, "run_times": {"relaxation_and_ground_state": ["The learned potential PET-MAD, first guess at the structure, which DFT may not use (6 atoms): 18 s on 4 vCPUs (AMD EPYC).", "Our DFT code, r²SCAN+rVV10 single point, 13 runs: from 6 s (6 atoms, 180 k-points, light settings) to 37 s (6 atoms, 180 k-points, spin-polarised, light settings) on 4 vCPUs, summing to 4.0 min.", "Our DFT code, r²SCAN+rVV10 relaxation (6 atoms, 224 k-points, 7 steps): 2.1 min on 4 vCPUs (AMD EPYC 7R43).", "Our DFT code, r²SCAN+rVV10 single point with band energies, 4 runs (6 atoms, 252 k-points): from 14 s (bands at 30 k-points) to 99 s (bands at 354 k-points) on 4 vCPUs, summing to 3.4 min.", "Our DFT code, r²SCAN+rVV10 single point with density of states (6 atoms, 108 k-points, 864-point k-mesh for the density of states): 19 s on 4 vCPUs (Intel Xeon 6975P-C).", "Our DFT code, r²SCAN+rVV10+SOC single point with density of states (6 atoms, 108 k-points, 864-point k-mesh for the density of states): 4 s on one H100 GPU.", "Together these used 40 vCPU-minutes and 4 s of an H100."]}}